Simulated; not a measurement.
{"formula": "NbCo2Zn", "space_group": "Fm-3m", "property": "magnetocrystalline anisotropy and orbital moments", "method": {"name": "r²SCAN with spin–orbit coupling, in the projected form, by second variation, summed by tetrahedra", "program": "dft", "known_error": "On 20 ferromagnetic metals in our tests, given their measured structures and orders, it had the measured easy direction for 16 and the anisotropy constant within a factor of two for 10, but another order can reverse its sign. r²SCAN has no unique form for spins that can tilt. On 60 random magnets with small cells, in the DFT code but with smearing, older PAW data and coarser k-meshes, the spin–orbit part in its multicollinear form, which we trust less, differed from the projected form's by a median of 21%, and had the other sign for 6. In the projected form, second variation came within 10% of self-consistent runs for 56 of the 58 of those that had both."}, "notes": ["The anisotropy is for 0 K, and includes the dipolar energy. We haven't tested the orbital moments against measurements.", "The remaining notes are on the crystal's structure and ground state.", "r²SCAN can give a metal moments that are too large, or that the real one lacks, and can choose the wrong order."], "caution": "The crystal's structure or ground state is in some doubt; see the notes after the results.", "values": {"anisotropy_constant_MJ_per_m3": -0.84, "anisotropy_energy_meV_per_magnetic_atom": -0.14, "easy_plane_at_right_angles_to": "c", "direction_is_clear_of_the_k_point_error": true, "orbital_moments_μB": {"spins along c": {"Co": 0.052}, "spins along a": {"Co": 0.053}}}, "structure": {"cell": {"a": 5.924}, "sites": [["Nb", "4a", 0, 0, 0], ["Co", "8c", 0.25, 0.25, 0.25], ["Zn", "4b", 0.5, 0.5, 0.5]], "relaxed_in": "r²SCAN", "starting_structure": "a calculated one from the Open Quantum Materials Database"}, "ground_state": {"method": "r²SCAN", "program": "dft", "energy_above_hull_meV_per_atom": 0, "magnetic_order": "antiferromagnetic"}, "notes_on_the_results": {"notes": ["In the calculated order, spins are opposed in 1/3 of the Co–Co pairs at 2.96 Å and in 2/3 at 4.19 Å. The real crystal's pattern can be another.", "Spin–orbit coupling is added to the collinear state by second variation. In r²SCAN the spin moments within atomic spheres are Co ±1.39 μB.", "The spins lie in the plane at right angles to c. Along c they cost 0.136 meV per magnetic atom more, so K = −0.84 MJ/m³, to within about 0.03 from the k-points and how they are summed. The order has less symmetry than the crystal, and this is for the domain whose spins are reversed by the shortest step along [011] and kept by that along [110].", "In meV per magnetic atom, the energy along a less that along c is made of −0.109 from spin–orbit coupling in second variation with smearing, −0.005 from removing the smearing and −0.022 from the dipolar fields between the atoms (without a sample's shape). Half the change in each element's spin–orbit energy is Nb −0.029, Co −0.087, Zn +0.009. That splits what two elements cause together equally between them, and would add up to the first part if second order were exact.", "Orbital moments are means over a site's atoms, projected on orthogonalised (Löwdin) atomic orbitals, in second variation, and positive where parallel to the atom's spin.", "The dipolar part is summed over the spin density of the run without spin–orbit coupling. It leaves out each atom's field on itself, taking an atom to be all the points that lie nearest to it. With touching spheres as the atoms, it would be −0.021 meV per magnetic atom, in place of −0.022.", "In its projected form, r²SCAN sees the spin density only along the direction that is being tested, so a tilt of the spins away from that direction has no exchange field.", "The finest k-mesh has 4,536 points. The directions' energies are summed on it by tetrahedra, which have no smearing but converge more slowly with the k-mesh. The density, the spin and orbital moments and the elements' shares have a Gaussian smearing of 0.1 eV. The PAW data and the cutoff, of 561 eV, are the defaults of the DFT code.", "The remaining notes are on the crystal's structure and ground state.", "In its magnetic order, a distortion strains the crystal by up to 2.6%, which is averaged out in the structure that is given."]}, "run_times": {"this_property": ["r²SCAN single point (8 atoms, 567 k-points, spin-polarised): 26 s on 4 vCPUs (Intel Xeon).", "NumPy and SciPy, dipolar sum over the spin density: 4 s on 4 vCPUs (Intel Xeon).", "r²SCAN single point with force-theorem magnetic anisotropy, continued from the converged state (8 atoms, 567 k-points, 4,536-point k-mesh for the non-self-consistent bands, spin-polarised): 4.8 min on 4 vCPUs (Intel Xeon).", "Together these used 21 vCPU-minutes."]}}